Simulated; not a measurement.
{"formula": "Fe2TiO4", "space_group": "Imma", "property": "relaxed structure and ground state", "method": {"name": "r²SCANh", "program": "dft", "in_general": "The crystal is relaxed with density functional theory in a plane-wave PAW code, using r²SCANh, a hybrid of r²SCAN with a tenth of exact exchange, with spin. DFT starts from a learned potential's guess (PET-MAD or PET-OMat) where that lies near the starting structure, and from the starting structure too where the guess goes far. A few collinear magnetic orders are tried wherever a moment survives, and the relaxation keeps the starting symmetry unless such an order lowers it. All this is at 0 K, for perfectly ordered crystals, without zero-point energy, spin–orbit coupling, a Hubbard U or long-range dispersion forces. Here r²SCAN relaxes each crystal first and searches its magnetic orders. r²SCANh then relaxes it again on a coarser k-mesh, and its energy is corrected to the usual mesh by the change that r²SCAN shows between the two. That leaves an error of about 2 meV per atom in an insulator, and up to 20 in a metal. Where both functionals give a crystal no moments and a gap of over 0.15 eV, and r²SCAN shows that the coarser mesh displaces its structure, that is corrected in the same way.", "caveats": ["The real crystal is a cubic inverse spinel, with Ti and Fe mixed on the octahedral sites. This is an ordered model of it, in Imma, whose a and b axes lie at 45° to the cube's."]}, "caution": "Some of these results are doubtful; see the notes after them.", "values": {"volume_Å3_per_atom": 10.93, "density_g_per_cm3": 4.85, "band_gap_eV": 0.54, "least_direct_gap_eV": 0.65, "magnetic_order": "ferrimagnetic", "net_spin_moment_μB_per_formula_unit": 0.0, "largest_atomic_spin_moment_μB": 3.44}, "structure": {"cell": {"a": 5.833, "b": 5.939, "c": 8.837}, "sites": [["Fe", "4c", 0.25, 0.25, 0.25], ["Fe", "4e", 0, 0.25, 0.6372], ["Ti", "4a", 0, 0, 0], ["O", "8h", 0, 0.005, 0.2197], ["O", "8i", 0.2268, 0.25, 0.0031]], "relaxed_in": "r²SCANh", "starting_structure": "a guess, made by putting its elements into the structure of NiFe2O4 from the Materials Project", "before_relaxation": {"space_group": "Imma", "cell": {"a": 6.054, "b": 6.057, "c": 8.507}, "sites": [["Fe", "4c", 0.25, 0.25, 0.25], ["Fe", "4e", 0, 0.25, 0.6225], ["Ti", "4a", 0, 0, 0], ["O", "8h", 0, 0.0135, 0.2477], ["O", "8i", 0.2404, 0.25, 0.0084]]}}, "notes_on_the_results": {"notes": ["Relaxed Fe₂TiO₄: space group Imma, 14 atoms in the primitive cell, 10.93 Å³ per atom, 4.85 g/cm³", "Neighbours: Fe1 has 6 O (4 at 2.08 and 2 at 2.19 Å) [FeO₆ octahedron, angles 80 to 100°]. Fe2 has 4 O (2 at 1.97 and 2 at 2.02 Å) [FeO₄ tetrahedron, angles 100 to 113°]. Ti has 6 O (2 at 1.94 and 4 at 1.99 Å) [TiO₆ octahedron, angles 83 to 97°]. O1 has 1 Ti at 1.94 Å and 3 Fe (1 at 1.97 and 2 at 2.08 Å). O2 has 2 Ti at 1.99 Å and 2 Fe at 2.02 and 2.19 Å. The shortest Fe–Fe distance is 2.92 Å, Ti–Ti 2.97 Å and Fe–Ti 3.04 Å.", "DFT ends in this structure both from the starting structure and from a learned potential's guess.", "Formation energy: −2.292 eV per atom, from ferromagnetic bcc Fe (space group Im-3m), hcp Ti (space group P6_3/mmc) and O₂ molecules.", "Magnetism: ferrimagnetic, with no net moment. Spins are parallel out to 2.92 Å, and opposed in all of the Fe1–Fe2 pairs at 3.46 Å and in none of the Fe2–Fe2 pairs at 3.53 Å. The moments within atomic spheres, whose radii are about 0.4 of each atom's shortest bond and so grow with it, are Fe1 3.44, Fe2 −3.30, O1 0.03 μB. r²SCAN's lowest order has no gap, so the orders were also searched in r²SCAN with a U, and its best with opposed spins was then relaxed in r²SCANh, as were parallel spins. In r²SCANh it lies 36 meV per Fe below them. In r²SCAN itself, the best order with opposed spins lies 15.7 meV per Fe below parallel spins.", "r²SCANh began from r²SCAN's result, and ran on a coarser k-mesh. r²SCAN makes this crystal a metal, unlike r²SCANh, so it can't correct the energy for that mesh, which may leave it off by a few meV per atom.", "r²SCAN had relaxed the crystal to 10.81 Å³ per atom.", "The first relaxation, in r²SCAN, ended with no gap, so r²SCANh was also started from the starting structure. That start ended 28 meV per atom higher. The first one's result is given.", "Band gap (r²SCANh): 0.54 eV, indirect, from the zone-boundary point k = (0, 0, 1) to Γ. Both edges belong to the minority spin. The least direct gap within one spin is 0.65 eV, at the zone-boundary point k = (0, 0, 1). Here k is in the reciprocal axes of the conventional cell. On this structure r²SCAN has no gap."]}, "run_times": {"this_calculation": ["The learned potential PET-OMat, first guess at the structure, which DFT may not use (14 atoms): 14 s on 4 vCPUs (AMD EPYC).", "r²SCAN single point, 22 runs (14 atoms): from 10 s (5×5×5 k-mesh, light settings) to 4.2 min (5×5×5 k-mesh, spin-polarised, light settings) on 4 vCPUs, summing to 18 min.", "r²SCAN single point, 31 runs (spin-polarised): from 16 s (28 atoms, 64 k-points, light settings) to 4.2 min (28 atoms, 288 k-points) on 16 vCPUs, summing to 39 min.", "r²SCAN relaxation, 6 runs (spin-polarised): from 82 s (14 atoms, 245 k-points, 7 steps) to 11 min (28 atoms, 150 k-points, 8 steps) on 16 vCPUs (Intel Xeon), summing to 31 min.", "r²SCAN+U single point, 37 runs: from 7 s (14 atoms, 48 k-points, spin-polarised, light settings) to 8.1 min (14 atoms, 4×4×4 k-mesh, spin-polarised, light settings) on 4 vCPUs, summing to 48 min.", "r²SCAN+U single point, 18 runs (spin-polarised): from 20 s (14 atoms, 245 k-points) to 3.6 min (28 atoms, 36 k-points, light settings) on 16 vCPUs, summing to 18 min.", "r²SCAN+U search for the lowest filling of the orbitals, 4 runs (14 atoms, 16 k-points, spin-polarised, light settings): 7 s to 4.8 min each on 4 vCPUs (Intel Xeon), summing to 7.3 min.", "r²SCANh single point, 2 runs (28 atoms, 54 k-points, spin-polarised): 9.1 to 38 min each on 32 vCPUs (Intel Xeon).", "r²SCANh single point, 12 runs (14 atoms, spin-polarised): from 2.4 min (5×5×5 k-mesh) to 20 min (108 k-points) on 16 vCPUs, summing to 1.8 h.", "PBEsol+U single point, 14 runs (spin-polarised): from 4 s to 77 s (both of those: 14 atoms, 16 k-points) on 4 vCPUs, summing to 5.4 min.", "PBEsol+U search for the lowest filling of the orbitals, 7 runs (spin-polarised, light settings): from 15 s to 8.4 min (both of those: 14 atoms, 16 k-points) on 4 vCPUs, summing to 21 min.", "r²SCANh relaxation, 5 runs (14 atoms, spin-polarised): from 13 min (4×4×4 k-mesh, 7 steps) to 39 min (4×4×4 k-mesh, 8 steps) on 16 vCPUs (AMD EPYC), summing to 2.0 h.", "r²SCANh relaxation (28 atoms, 54 k-points, spin-polarised, 7 steps): 71 min on 32 vCPUs (AMD EPYC).", "r²SCAN+U single point, with its SCF unconverged (28 atoms, 36 k-points, spin-polarised, light settings): 16 min on 4 vCPUs (Intel Xeon).", "r²SCAN single point with band energies (14 atoms, 576 k-points, bands at 244 k-points, spin-polarised): 83 s on 16 vCPUs (Intel Xeon).", "r²SCANh single point with band energies, 3 runs (14 atoms, 5×5×5 k-mesh, spin-polarised): from 3.7 min (bands at 4 k-points) to 6.6 min (bands at 8 k-points) on 16 vCPUs, summing to 14 min.", "Together these used 160 vCPU-hours."]}}